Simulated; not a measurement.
{"formula": "Y4Rh", "space_group": "I4_1/amd", "property": "electric field gradients and quadrupole couplings", "method": {"name": "r²SCAN", "program": "dft", "known_error": "In our tests on 74 crystals, none a known magnet or with a U, 83 quadrupole couplings lay typically 10% from the measured ones, but small ones can be far off, and in four salts with nearly degenerate d orbitals Fe's Mössbauer splittings were mostly 1.6 to 3 times too large."}, "notes": ["The gradients are for atoms at rest. Vzz is the tensor's principal value of largest size.", "The gradients are those of the magnetic state, whose order, uneven filling of the orbitals or slight distortion can give a site a gradient or an asymmetry that the structure's symmetry forbids. Where it makes a site's atoms differ, the largest is given."], "caution": "Some of these results are doubtful; see the notes after them.", "structure": {"origin_choice": 2, "cell": {"a": 8.553, "c": 8.191}, "sites": [["Y", "16h", 0, 0.0497, 0.2092], ["Rh", "4a", 0, 0.75, 0.125]], "relaxed_in": "r²SCAN", "starting_structure": "a calculated one from the Alexandria database"}, "values": {"sites": {"Y": {"Vzz_1e21_V_per_m2": -3.38, "asymmetry": 0.86}, "Rh": {"Vzz_1e21_V_per_m2": -25.7, "asymmetry": 0.0, "Vzz_axis": "along c"}}}, "ground_state": {"method": "r²SCAN", "program": "dft", "energy_above_hull_meV_per_atom": 39, "magnetic_order": "ferromagnetic", "kind_of_order_is_decided_in_this_method": false}, "notes_on_the_results": {"notes": ["By Löwdin's projections, Rh's d orbitals hold 8.43 electrons, and dxy + dx²−y² − (dxz + dyz)/2 − dz² is −0.04, with z along the axis of Vzz. These counts move charge from anions to cations, so they compare only between sites with like neighbours, and to about 0.03 electron. A positive imbalance makes Vzz more positive, but uneven p orbitals, which aren't counted, often outweigh it.", "At Y, a coarser mesh of k-points may change the gradient by up to a quarter, or by 0.04 × 10²¹ V/m² where it is small.", "Where the asymmetry is near 1, Vzz's sign and axis say little.", "The remaining notes are on the crystal's structure and ground state.", "The crystal's relaxation began in space group I-42d with 10 atoms in the primitive cell, and ended within 0.03 Å of the higher symmetry of space group I4_1/amd.", "Another structure of this formula, one built by analogy with a form of Nd₄Rh, in space group Pm, lies 13 meV per atom below the crystal.", "The magnetic order is undecided, since a rougher run with opposed spins, which are slight within the atomic spheres, ended near or below parallel spins and wasn't followed up. DFT often gives a metal weak moments that the real one lacks, so this one's may not be real."]}, "run_times": {"this_property": ["r²SCAN single point with electric field gradients, 2 runs (10 atoms, spin-polarised): 52 s (9×9×9 k-mesh) and 80 s (11×11×11 k-mesh) on 16 vCPUs (AMD EPYC).", "r²SCAN single point (10 atoms, 7×7×7 k-mesh, spin-polarised): 52 s on 16 vCPUs (Intel Xeon).", "Together these used 49 vCPU-minutes."]}}